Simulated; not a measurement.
{"material": "amorphous W₈₀Ni₂₀", "family": "amorphous metals", "design": {"base": "W", "second": "Ni", "second_percent": 20, "third": null, "third_percent": 0, "fourth": null, "fourth_percent": 0}, "nominal_atomic_percent": {"Ni": 20.0, "W": 80.0}, "method": "One cell of this glass, which learned potentials quenched from the melt and DFT then relaxed. One cell's values scatter about the glass's. So fast a quench leaves more disorder than a real glass has, and the composition may really crystallise or unmix. VASP then calculated the cells in r²SCAN at one k-point, without spin. A cell counts as relaxed if no force is over 0.15 eV/Å. For the moduli, our DFT code relaxed the atoms of this cell further, to a tolerance of 0.01 eV/Å, in r²SCAN at one k-point, at VASP's volume and with spin treated as in VASP. No atom moved by more than 0.02 Å. Our DFT code then relaxed the atoms again under each of six strains, at ±1%. A cell gives no moduli if an atom then moves by over 0.15 Å. One k-point is coarse for a metal, so a finer mesh could move the moduli either way. The moduli are Voigt's averages, an upper bound. Neighbours are counted within the mean of their solid-angle shells, and their means are over the atoms. The mean bond length averages each kind of bond's median. The formation energy is from the elements' crystals and molecules, whose runs had their own cutoff and k-meshes, with no correction.", "check_against_measurements": {"summary": "Against measurements on amorphous metals, this method's mean error, and its root-mean-square error in a change, were: density 3% high and 9% (31 cases); Young's modulus 9% low and 17% (58 cases, and 2 with no value). Over amorphous materials of all sorts, they were 1% high and 2% for 50 bond lengths, and 1% high and 13% for 53 coordination numbers. No formation energy or thermal conductivity was compared. Magnetisations were compared almost only for alloys rich in Fe, Co and Ni. The spins start parallel, so a dilute alloy can keep a moment here and really be no ferromagnet, as Co₄₅Y₅₅ did, with 0.12 T. Moduli for which DFT relaxed the atoms under strain, as here, weren't compared with measurements. In those that were, a learned potential proposed how the atoms shift, which relaxes them less fully, and so gives stiffer values. So this record's method is probably further below measured moduli, on average, than that comparison shows.", "properties": {"density": {"bar": "missed, with an error in a change of 9%, against a bar of 5.5% and 80% for predicting no change", "least_change_taken_as_resolved": "10%"}, "Young's modulus": {"bar": "unchecked", "least_change_taken_as_resolved": "22%"}}}, "atoms_in_the_cell": {"Ni": 20, "W": 80}, "density_g_per_cm3": 17.406, "youngs_modulus_gpa": 186.92, "mean_coordination": 12.8, "mean_bond_length_angstrom": 2.801, "formation_energy_ev_per_atom": 0.322, "bulk_modulus_gpa": 278.083, "shear_modulus_gpa": 67.335, "failures": [], "structure_from_the_learned_potential": {"cubic_cell_side_angstrom": 11.479, "positions_angstrom": {"Ni": [[1.487, 0.761, 10.398], [10.101, 3.529, 8.86], [5.393, 1.788, 7.893], [8.755, 9.622, 4.119], [0.192, 2.795, 2.96], [3.652, 0.298, 0.01], [10.901, 4.245, 6.75], [2.566, 7.467, 5.353], [6.314, 7.58, 10.663], [9.451, 10.275, 0.323], [9.01, 8.146, 6.082], [6.968, 3.291, 1.197], [5.235, 6.585, 8.716], [5.794, 2.184, 3.363], [6.066, 2.352, 10.471], [1.876, 8.367, 0.526], [1.077, 0.602, 3.423], [8.336, 10.93, 2.198], [10.477, 7.872, 4.047], [1.77, 5.079, 6.638]], "W": [[1.757, 10.642, 1.307], [1.405, 6.091, 11.08], [5.519, 4.952, 11.022], [8.186, 1.081, 0.021], [10.877, 9.97, 2.495], [11.448, 10.1, 10.762], [7.903, 1.683, 8.467], [3.322, 0.223, 8.135], [1.0, 2.827, 5.325], [8.136, 3.612, 10.37], [7.485, 1.904, 5.679], [9.818, 3.272, 4.612], [9.641, 6.384, 8.008], [9.044, 8.06, 10.377], [3.781, 7.085, 10.726], [6.782, 11.395, 4.272], [3.802, 0.084, 2.926], [4.163, 5.635, 6.635], [0.715, 3.295, 10.777], [3.487, 8.78, 2.829], [10.801, 7.635, 0.856], [4.158, 10.02, 5.113], [10.865, 0.942, 1.234], [4.693, 8.251, 6.854], [0.19, 7.378, 6.45], [7.078, 9.802, 11.43], [2.988, 5.09, 4.154], [3.543, 2.356, 9.891], [7.577, 6.92, 3.779], [1.134, 2.438, 8.253], [8.645, 10.904, 6.542], [1.879, 0.447, 5.864], [6.109, 10.927, 7.244], [3.098, 4.272, 0.487], [4.614, 2.436, 1.116], [1.461, 9.617, 4.214], [3.137, 2.581, 3.633], [5.799, 7.298, 1.547], [9.451, 5.835, 5.37], [6.948, 6.3, 6.532], [8.28, 3.981, 7.049], [8.712, 10.824, 9.314], [10.918, 10.092, 5.6], [1.986, 1.831, 1.223], [4.806, 9.195, 9.242], [0.764, 4.753, 1.753], [4.422, 9.463, 0.448], [6.792, 8.952, 5.514], [2.563, 7.192, 8.231], [1.096, 7.272, 2.847], [6.16, 9.446, 2.853], [0.489, 5.23, 8.708], [5.538, 3.854, 5.401], [0.314, 7.802, 9.532], [10.014, 0.594, 4.163], [5.294, 4.746, 2.63], [8.485, 8.359, 1.778], [7.564, 5.928, 9.377], [8.218, 1.798, 2.781], [2.399, 9.811, 9.908], [7.905, 5.783, 0.857], [7.347, 8.557, 8.305], [3.159, 4.765, 9.128], [10.19, 5.407, 10.845], [0.404, 5.398, 4.536], [9.643, 3.382, 1.242], [10.239, 9.096, 8.034], [3.335, 6.46, 1.775], [5.745, 0.059, 9.879], [0.259, 11.247, 8.281], [7.651, 4.262, 3.648], [10.305, 1.636, 6.895], [4.697, 1.155, 5.514], [4.995, 7.033, 4.363], [5.819, 4.062, 8.392], [1.973, 9.463, 7.127], [9.895, 5.731, 2.588], [3.323, 3.004, 6.82], [10.371, 1.372, 10.073], [6.025, 0.323, 1.34]]}}, "structure_relaxed_by_dft": {"cubic_cell_side_angstrom": 11.485, "positions_angstrom": {"Ni": [[1.515, 0.786, 10.375], [10.049, 3.618, 8.858], [5.369, 1.744, 7.939], [8.812, 9.696, 4.184], [11.429, 2.637, 2.749], [3.736, 0.292, 11.369], [10.898, 4.25, 6.751], [2.542, 7.508, 5.275], [6.299, 7.562, 10.63], [9.454, 10.21, 0.369], [9.039, 8.165, 6.12], [6.952, 3.169, 1.193], [5.215, 6.589, 8.72], [5.842, 2.183, 3.352], [6.023, 2.273, 10.492], [1.898, 8.349, 0.598], [1.116, 0.665, 3.361], [8.376, 10.93, 2.245], [10.502, 7.925, 4.086], [1.76, 5.02, 6.668]], "W": [[1.819, 10.688, 1.223], [1.361, 6.069, 11.174], [5.512, 4.927, 11.016], [8.274, 1.049, 11.485], [10.907, 10.015, 2.501], [11.458, 10.102, 10.76], [7.938, 1.644, 8.404], [3.273, 0.223, 8.169], [0.999, 2.881, 5.161], [8.089, 3.537, 10.354], [7.518, 1.947, 5.657], [9.869, 3.307, 4.595], [9.623, 6.391, 8.004], [9.005, 7.989, 10.473], [3.767, 7.053, 10.751], [6.81, 11.435, 4.283], [3.82, 0.084, 2.905], [4.137, 5.682, 6.663], [0.689, 3.326, 10.815], [3.487, 8.824, 2.836], [10.802, 7.664, 0.908], [4.18, 10.058, 5.083], [10.926, 0.889, 1.033], [4.659, 8.295, 6.854], [0.19, 7.356, 6.544], [7.087, 9.736, 0.042], [2.996, 5.071, 4.202], [3.525, 2.358, 9.847], [7.432, 6.828, 3.761], [1.148, 2.515, 8.238], [8.654, 10.886, 6.581], [1.87, 0.539, 5.829], [6.125, 10.928, 7.197], [3.077, 4.266, 0.551], [4.609, 2.407, 1.106], [1.434, 9.713, 4.213], [3.196, 2.603, 3.587], [5.815, 7.313, 1.499], [9.42, 5.852, 5.337], [6.921, 6.343, 6.566], [8.285, 4.01, 7.039], [8.682, 10.83, 9.359], [10.94, 10.073, 5.726], [2.017, 1.82, 1.184], [4.779, 9.212, 9.281], [0.759, 4.761, 1.927], [4.424, 9.455, 0.424], [6.821, 8.925, 5.498], [2.555, 7.201, 8.274], [1.096, 7.314, 2.874], [6.183, 9.461, 2.868], [0.495, 5.227, 8.741], [5.57, 3.909, 5.397], [0.265, 7.746, 9.605], [10.115, 0.584, 4.231], [5.301, 4.727, 2.615], [8.535, 8.362, 1.937], [7.555, 5.876, 9.405], [8.327, 1.78, 2.753], [2.354, 9.759, 9.865], [7.764, 5.632, 0.953], [7.356, 8.526, 8.274], [3.126, 4.791, 9.159], [10.163, 5.426, 10.886], [0.403, 5.508, 4.638], [9.569, 3.488, 1.156], [10.23, 9.094, 8.133], [3.364, 6.467, 1.837], [5.921, 11.458, 9.842], [0.293, 11.291, 8.287], [7.686, 4.192, 3.592], [10.338, 1.663, 6.879], [4.723, 1.171, 5.519], [4.944, 7.101, 4.371], [5.798, 4.052, 8.351], [1.991, 9.513, 7.101], [9.878, 5.783, 2.611], [3.348, 3.042, 6.744], [10.403, 1.411, 9.95], [6.093, 0.332, 1.32]]}}, "run_times": ["tight r²SCAN relaxation in our DFT code, 6 runs (100 atoms): 31 to 48 s each on 16 vCPUs (AMD EPYC, Intel Xeon).", "r²SCAN relaxations in our DFT code at a strain of each sign, 19 runs (100 atoms): 66 to 240 s each on 16 vCPUs (AMD EPYC, Intel Xeon)."]}